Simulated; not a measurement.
{"fragment": "F", "formula": "F", "face": "Rh(111)", "about": "Part of a network of reactions for the thermal atomic layer deposition of Rh on itself. The slab was cut from the crystal at rev-vdW-DF2's lattice (a = 3.811 Å), and is 6.6 Å thick, with its lowest 50% of atoms held. In rev-vdW-DF2's tests of this slab with Cl, CO and an adatom, a finer k-mesh than the energies' moved an energy of adsorption by up to 0.01 eV (0.6%), a wider cell (where the site was the same) by 0.04 eV (2.1%), and more held layers by 0.06 eV (3.0%), where the percentages are of those energies' mean size. The clean slab has no moment in rev-vdW-DF2, but r²SCAN+rVV10 has a magnetic state that is 3 meV an atom lower, which isn't used.", "method": "Plane-wave PAW DFT. rev-vdW-DF2 made the structures and vibrations, from starts that learned potentials proposed, and r²SCAN+rVV10, optB88-vdW and RPBE are single points on those structures. optB88-vdW is close kin to rev-vdW-DF2, so their agreement shows little, and RPBE has no dispersion, so it binds large fragments too weakly. A star marks what is adsorbed. Each fragment is alone in its cell on a clean face, where a film that grows is crowded and rough. Energies are electronic, with no zero-point energy unless they say so. The slab is Rh64, with its lowest 32 atoms held, in a cell of 1.01 nm² by 22.5 Å, with a dipole correction. Its k-mesh is 2×2 shifted for structures and 3×3 shifted for energies, which are extrapolated from a Gaussian smearing of 0.2 eV. Each energy had a search for lower electronic states. rev-vdW-DF2's also tested for a magnet, and the other methods have spin only where it found one. Free molecules and solids were relaxed in rev-vdW-DF2 too, in cells and meshes of their own, and each method has one cutoff for them and the slab. Atoms count as bonded within 1.22 times the sum of their covalent radii plus 0.1 Å, and hollows of different stacking aren't told apart. Wavenumbers are with the slab held still, so by the reduced mass the stretch of a bond to one of its atoms is too low, by up to about half where that atom is much the lighter.", "search": "The learned potential PET-MAD relaxed 32 starts, which were made by docking it at random sites. Another learned potential relaxed 48 more starts. DFT relaxed 3 of the proposed structures.", "known_errors": ["Against 9 binding energies of H, O and small molecules on Ru, Rh and Ir, derived from measurements, the mean absolute error was 0.33 eV (29% of the mean size) in rev-vdW-DF2, 0.49 (43%) in r²SCAN+rVV10, 0.33 (29%) in optB88-vdW and 0.29 (25%) in RPBE. In rev-vdW-DF2, all of them were too strong. RPBE's error is mostly that of NH₃ and two alkanes, which it binds too weakly or not at all. In rev-vdW-DF2, 7 differences between them of over 0.2 eV (0.61 on average) were 25% off, and 100% had the right sign. So rev-vdW-DF2 missed our pass mark (0.2 eV and 25%, with differences under 50% off and 85% right in sign). Trends between faces are barely tested. No measured case had a halogen, a precursor or a large ligand, or was on Mo or a compound.", "A random 75 early fragments were searched again, about three times as hard and from another seed. In rev-vdW-DF2 that found a state over 0.1 eV lower (3% of a mean formation energy) in 6 of them, by at most 0.8 eV. The larger ones among them had had about 50 to 65 starts on PET-MAD, where later ones have 112."], "adsorption_energy_eV": {"reaction": "F(g) → F*", "unpaired_electrons_in_the_gas": 1, "rev-vdW-DF2": -3.77, "r²SCAN+rVV10": -3.75, "optB88-vdW": -3.74, "RPBE": -3.23, "range": "0.54 eV, 15% of their mean size (0.03 eV without RPBE)", "signs": "agree"}, "formation_energy_eV": {"reaction": "HF(g) → F* + 0.5 H2(g)", "rev-vdW-DF2": 0.12, "r²SCAN+rVV10": -0.08, "optB88-vdW": 0.05, "RPBE": 0.46, "range": "0.54 eV, 304% of their mean size (0.20 eV without RPBE)", "signs": "differ"}, "desorption": {"about": "Whole, by detailed balance with an ideal gas, assuming that every collision sticks with no barrier, on 15 sites a nm². It may react sooner. The adsorbate's atoms vibrate harmonically on a rigid slab, with imaginary modes and those under 50 cm⁻¹ raised to that, which understates the entropy of what is loosely bound.", "°C": [200, 300, 400], "rev-vdW-DF2_zero_point_change_on_adsorbing_eV": 0.03, "free_energy_of_adsorption_at_10_Pa_eV": {"rev-vdW-DF2": [-2.79, -2.59, -2.39], "r²SCAN+rVV10": [-2.77, -2.57, -2.37], "optB88-vdW": [-2.76, -2.56, -2.36], "RPBE": [-2.25, -2.04, -1.84]}, "log10_rate_constant_per_s": {"rev-vdW-DF2": [-25.5, -18.5, -13.7], "r²SCAN+rVV10": [-25.2, -18.3, -13.5], "optB88-vdW": [-25.2, -18.3, -13.5], "RPBE": [-19.7, -13.7, -9.6], "range": [5.8, 4.8, 4.1], "range_without_RPBE": [0.3, 0.2, 0.2]}}, "in_rev-vdW-DF2": {"bonded": "F to 3 Rh", "bonds_to_the_slab_Å": {"F1–Rh(s)": [2.23, 2.25, 2.25]}, "bader_charge_e": -0.61, "work_function_eV": {"clean": 5.43, "with_it": 5.6}, "d_band_centre_of_the_bonded_atoms_when_clean_eV": -1.77, "largest_move_of_a_slab_atom_Å": 0.04, "wavenumbers_cm-1": "113 122 325", "poses_and_their_eV_above_it_on_the_structures_mesh": [["F to 3 Rh", 0.0], ["F to 1 Rh", 0.15]], "structure_Å": "F1 0.00 0.00 1.60; Rh(s) 1.39 0.79 0.01; Rh(s) 0.01 -1.60 0.01; Rh(s) -1.37 0.79 0.01"}, "run_times": ["a search for a fragment's poses with the learned potential PET-MAD (65 atoms): 36 s on 16 vCPUs (AMD EPYC).", "relaxations with a learned potential, and not DFT (65 atoms): 2 s on one shared H100.", "rev-vdW-DF2 relaxation of a slab, 4 runs (64 to 65 atoms): 27 to 70 s each on 16 vCPUs (AMD EPYC).", "rev-vdW-DF2 single point on a slab, with a search for lower electronic states, 3 runs (64 to 65 atoms): 21 to 361 s each on 16 vCPUs (AMD EPYC).", "r²SCAN+rVV10 single point on a slab, with a search for lower electronic states, 2 runs (64 to 65 atoms): 103 to 182 s each on 16 vCPUs (AMD EPYC).", "optB88-vdW single point on a slab, with a search for lower electronic states, 2 runs (64 to 65 atoms): 43 to 56 s each on 16 vCPUs (AMD EPYC).", "RPBE single point on a slab, with a search for lower electronic states, 2 runs (64 to 65 atoms): 26 to 47 s each on 16 vCPUs (AMD EPYC).", "rev-vdW-DF2 force constants of an adsorbate by finite differences in the DFT code (65 atoms): 120 s on 16 vCPUs (AMD EPYC)."]}